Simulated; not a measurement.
{"formula": "YbRu2Ge2", "space_group": "I4/mmm", "property": "Mössbauer parameters", "of": {"nucleus": "99Ru"}, "method": {"name": "r²SCAN", "program": "dft", "known_error": "In our tests its isomer shifts missed 11 measured ones by 0.06 mm/s on average, of a range of 1.9."}, "notes": ["The parameters are for atoms at rest. Velocities are for the γ ray of 89.4 keV. The coupling is eQVzz, for the excited level's tabulated quadrupole moment Q of +231 mb (Stone, IAEA, INDC(NDS)-0833, 2021).", "The hyperfine field rests on the calculated magnetic order, leaves out its orbital and dipolar parts, which can be as large, and isn't given as a value. In our tests on two oxides, with parallel spins, it was 0.9 and 2.9 times the measured one.", "The isomer shift is against Ru metal, from the density at the nucleus by a straight line that is fitted to the measured shifts of 11 sites. Four of those are complex ions, which we calculated in salts of our own choice. We haven't compared this nucleus's calculated couplings with measured ones.", "Spin–orbit coupling is left out, which can move the gradients at and beside Yb. In our tests it moved some heavy elements' by next to nothing, and Bi's in Bi₂Se₃ by over half.", "The gradients are those of the magnetic state, whose order, uneven filling of the orbitals or slight distortion can give a site a gradient or an asymmetry that the structure's symmetry forbids.", "The remaining notes are on the crystal's structure and ground state.", "r²SCAN binds trivalent Yb too weakly, by about 0.6 eV for each Yb atom beyond its usual error, and divalent YbCl₂ by 0.4, in our tests against measurement. It also puts Yb's filled 4f levels too high, which narrows the gap of a compound of divalent Yb or closes it."], "caution": "The crystal's structure or ground state is in some doubt; see the notes after the results.", "structure": {"cell": {"a": 4.237, "c": 9.861}, "sites": [["Yb", "2a", 0, 0, 0], ["Ru", "4d", 0, 0.5, 0.25], ["Ge", "4e", 0, 0, 0.3685]], "relaxed_in": "r²SCAN", "starting_structure": "a calculated one from the Materials Project"}, "values": {"sites": {"Ru": {"isomer_shift_mm_per_s": -0.46, "quadrupole_coupling_mm_per_s": 0.46, "Vzz_1e21_V_per_m2": 5.97, "asymmetry": 0.03, "Vzz_axis": "along c", "contact_hyperfine_field_T": null}}}, "ground_state": {"method": "r²SCAN", "program": "dft", "energy_above_hull_meV_per_atom": 0, "magnetic_order": "antiferromagnetic"}, "notes_on_the_results": {"notes": ["At Ru the calculation gives a contact hyperfine field of size 0.5 T.", "By Löwdin's projections, Ru's d orbitals hold 7.52 electrons, and dxy + dx²−y² − (dxz + dyz)/2 − dz² is −0.17, with z along the axis of Vzz. These counts move charge from anions to cations, so they compare only between sites with like neighbours, and to about 0.03 electron. A positive imbalance makes Vzz more positive, but uneven p orbitals, which aren't counted, often outweigh it.", "The remaining notes are on the crystal's structure and ground state.", "DFT often gives a metal weak moments that the real one lacks, so this one's may not be real.", "Spin–orbit coupling takes the ground state's density of states at the Fermi level from 1.13 to 1.65 per eV per atom. So large a change may come from a sharp peak, and is then unreliable.", "Spin–orbit coupling takes the ground state's largest spin moment from 0.30 to 0.20 μB."]}, "run_times": {"this_property": ["r²SCAN single point with electric field gradients, 2 runs (10 atoms, spin-polarised): 6.2 min (2,304 k-points) and 24 min (1,152 k-points) on 32 vCPUs (AMD EPYC).", "r²SCAN single point (10 atoms, 576 k-points, spin-polarised): 9.8 min on 32 vCPUs (AMD EPYC).", "Together these used 22 vCPU-hours."]}}